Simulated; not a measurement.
{"formula": "ScHfAg", "space_group": "Cmcm", "property": "orbital make-up of the electronic states", "method": {"name": "r²SCAN, with Löwdin's projections of the states", "program": "our DFT code", "known_error": "In our tests on 61 crystals, our DFT code and VASP agreed within 0.05 eV on a centre and 1 point on a share nine times in ten, but another choice of orbitals often changes a share by 10 to 60% of itself, and typically moves a centre by 0.1 eV, or by 0.3 for an early metal's d and 0.7 for a metal's p."}, "notes": ["Our DFT code projects the states on free atoms' orbitals, made orthogonal by Löwdin's method, and our own script averages over energy, so counts and shares are approximate.", "A shell's centre is the mean energy of the middle 80% of its filled states, over all its element's atoms, and its marks are the means around their 10% and 90% points. Its count includes its share of the bonds, so a formally empty shell has one too.", "Energies are from the Fermi level, and states are counted down to −12 eV, or −17 for Sc 3d and Hf 5d. A shell may have gaps between its marks, so its centre is a mean and needn't be a level. Weight in a distant band can pull a mark far out, and the centre too.", "Densities of states are of both spins, and are converged to about 5%, except beside narrow peaks and in dips. Those at the Fermi level are averaged over about 0.1 eV, so beside a steep edge they take in its tail.", "The rest of the states lies in shells that aren't named, such as most elements' outer s, or in no orbital, as between the atoms. Most metals' empty p shells aren't projected on, so their neighbours' counts and shares take in part of that weight.", "The d shell of Sc is wide enough to take in part of the neighbours' states, so its weight in the filled states and at the Fermi level can be too high.", "These states are calculated without spin–orbit coupling, which would split Hf 5d."], "structure": {"cell": {"a": 3.223, "b": 15.673, "c": 4.91}, "sites": [["Sc", "4c", 0, 0.0973, 0.25], ["Hf", "4c", 0, 0.7761, 0.25], ["Ag", "4c", 0, 0.4383, 0.25]], "relaxed_in": "r²SCAN", "starting_structure": "a calculated one from the Alexandria database"}, "values": {"filled_shells": {"Sc 3d": {"electrons_per_atom": 1.8, "centre_eV": -1.46, "lower_mark_eV": -4.8, "upper_mark_eV": -0.2}, "Hf 5d": {"electrons_per_atom": 3.2, "centre_eV": -1.46, "lower_mark_eV": -3.6, "upper_mark_eV": -0.3}, "Ag 4d": {"electrons_per_atom": 9.7, "centre_eV": -5.28, "lower_mark_eV": -5.8, "upper_mark_eV": -4.5}}, "states_at_the_fermi_level_per_eV_per_atom": 0.79, "mean_states_per_eV_per_atom_in_ranges_from_the_fermi_level": {"−1.5 to 0 eV": 0.83, "−0.3 to 0 eV": 0.95, "0 to 0.3 eV": 0.65, "0 to 1.5 eV": 0.99}, "shares_at_the_fermi_level_percent": {"Sc 3d": 44, "Hf 5d": 31, "Ag 4d": 3, "the rest": 21}, "states_at_the_fermi_level_per_eV_per_atom_of_its_element": {"Sc 3d": 1.05, "Hf 5d": 0.75, "Ag 4d": 0.071}}, "ground_state": {"method": "r²SCAN", "program": "our DFT code", "energy_above_hull_meV_per_atom": 55, "magnetic_order": "none"}, "notes_on_the_results": {"notes": ["Within 1.5 eV of the Fermi level the density of states, per eV and atom and averaged over about 0.1 eV, is highest (1.60) at the upper end of that range. Within 1.5 eV of the Fermi level it is lowest (0.61) at +0.20 eV."]}, "run_times": {"this_property": ["Our DFT code, r²SCAN single point with density of states (6 atoms, 847 k-points, 6,174-point k-mesh for the density of states): 21 s on 16 vCPUs (AMD EPYC)."]}}